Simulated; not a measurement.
{"formula": "Ca3Mn2O7", "space_group": "I4/mmm", "property": "band gap", "method": {"name": "HSE06, without phonons or spin–orbit coupling", "program": "dft", "known_error": "In our tests on 44 magnetic insulators of 3d metals, HSE06 missed the measured gap, mostly an edge of absorption, by 0.7 eV on average, and was usually too wide."}, "notes": ["Whether the gap is direct is judged in the zone of the magnetic cell, which is twice as large as the crystal's primitive cell and folds its bands.", "The remaining notes are on the crystal's structure and ground state.", "A real form can lie above another if it is made at high pressure or temperature. DFT can also misrank two forms, as r²SCAN puts rutile above anatase, and hcp Co above bcc.", "r²SCAN+U can choose the wrong magnetic order, or give one to a crystal that really has none."], "caution": "The crystal's structure or ground state is in some doubt; see the notes after the results.", "values": {"band_gap_eV": 2.37, "gap_type": "direct", "least_direct_gap_eV": 2.37, "sizes_of_the_largest_moments_within_atomic_spheres_μB": {"Mn": 2.5}}, "measured": ["Measured on Ca3Mn2O7 (Cmc21): band gap 1.29 eV (polycrystal, 295 K, diffuse reflectance)."], "structure": {"cell": {"a": 3.713, "c": 19.227}, "sites": [["Ca", "2a", 0, 0, 0], ["Ca", "4e", 0, 0, 0.1844], ["Mn", "4e", 0, 0, 0.4007], ["O", "2b", 0, 0, 0.5], ["O", "4e", 0, 0, 0.3028], ["O", "8g", 0, 0.5, 0.098]], "relaxed_in": "r²SCAN+U (U = 1.7 eV on Mn)", "starting_structure": "a calculated one from the Materials Project"}, "ground_state": {"method": "r²SCAN+U", "program": "dft", "energy_above_hull_meV_per_atom": 24, "band_gap_eV": 1.23, "magnetic_order": "antiferromagnetic"}, "notes_on_the_results": {"notes": ["The remaining notes are on the crystal's structure and ground state.", "Another structure of this formula, a measured one (COD 2012432) in space group Cmc2_1, lies 18 meV per atom below the crystal."]}, "run_times": {"this_property": ["HSE06 single point (24 atoms, 36 k-points, spin-polarised): 36 s on 16 vCPUs (AMD EPYC)."]}}